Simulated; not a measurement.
{"formula": "Zn3In2S6", "space_group": "P3m1", "property": "relaxed structure and ground state", "method": {"name": "r²SCAN+D3", "program": "dft", "in_general": "The crystal is relaxed with density functional theory in a plane-wave PAW code, using r²SCAN+D3, with spin. That is r²SCAN, a meta-GGA functional, with the D3(BJ) correction for dispersion forces. DFT starts from a learned potential's guess (PET-MAD or PET-OMat) where that lies near the starting structure, and from the starting structure too where the guess goes far. A few collinear magnetic orders are tried wherever a moment survives, and the relaxation keeps the starting symmetry unless such an order lowers it. All this is at 0 K, for perfectly ordered crystals, without zero-point energy, spin–orbit coupling or a Hubbard U. D3 adds an attraction between pairs of atoms, whose strength goes by their elements and their numbers of neighbours. It is used with Becke–Johnson damping and without its three-body term. D4 has one, but its pair terms differ too, since they depend on charges and have other fitted numbers. In the binding between layers, chains or molecules, that difference outweighed the triples in about half of 38 crystals that we compared. For some elements the pairs' strength can change abruptly with the number of neighbours, which put steps of up to 75 meV per atom in the energies of their measured crystals as we scaled the cells. Such steps turned up with Cr, Mn, Fe, Co, Ni, Ge, Mo, Tc, Ru, Pd, In, Sn, W, Re, Tl and Pb, though seldom with some of them."}, "notes": ["The dispersion term of r²SCAN+D3 can change abruptly with an atom's number of neighbours. As we scaled measured crystals' cells, this put steps of up to 5 meV per atom in the energies of some with In. We didn't check this crystal or its elements' references for such a step. One could make its cell and energy wrong."], "values": {"volume_Å3_per_atom": 21.23, "density_g_per_cm3": 4.4, "formation_energy_eV_per_atom": -0.812, "band_gap_eV": 0.35, "least_direct_gap_eV": 0.35, "magnetic_order": "none"}, "structure": {"cell": {"a": 3.856, "c": 18.131}, "sites": [["Zn", "1a", 0, 0, 0], ["Zn", "1a", 0, 0, 0.4221], ["Zn", "1b", "1/3", "2/3", 0.5891], ["In", "1b", "1/3", "2/3", 0.1846], ["In", "1c", "2/3", "1/3", 0.7956], ["S", "1a", 0, 0, 0.24], ["S", "1a", 0, 0, 0.556], ["S", "1a", 0, 0, 0.8764], ["S", "1b", "1/3", "2/3", 0.046], ["S", "1b", "1/3", "2/3", 0.3848], ["S", "1b", "1/3", "2/3", 0.7232]], "relaxed_in": "r²SCAN+D3", "starting_structure": "a calculated one from the Materials Project", "before_relaxation": {"space_group": "P3m1", "cell": {"a": 3.906, "c": 18.784}, "sites": [["Zn", "1a", 0, 0, 0], ["Zn", "1a", 0, 0, 0.4266], ["Zn", "1b", "1/3", "2/3", 0.5981], ["In", "1b", "1/3", "2/3", 0.1764], ["In", "1c", "2/3", "1/3", 0.8028], ["S", "1a", 0, 0, 0.2313], ["S", "1a", 0, 0, 0.5636], ["S", "1a", 0, 0, 0.8804], ["S", "1b", "1/3", "2/3", 0.0429], ["S", "1b", "1/3", "2/3", 0.3894], ["S", "1b", "1/3", "2/3", 0.7323]]}}, "notes_on_the_results": {"notes": ["Relaxed Zn₃In₂S₆: space group P3m1, 11 atoms in the primitive cell, 21.23 Å³ per atom, 4.40 g/cm³", "Neighbours: Zn1, Zn2 and Zn3 have 4 S at 2.24 to 2.43 Å [ZnS₄ tetrahedron, angles 105 to 113°]. In1 has 4 S (3 at 2.44 and 1 at 2.51 Å) [InS₄ tetrahedron, angles 104 to 114°]. In2 has 6 S (3 at 2.59 and 3 at 2.67 Å) [InS₆ octahedron, angles 85 to 96°]. S1 has 3 In at 2.44 Å. S2 has 4 Zn (3 at 2.31 and 1 at 2.43 Å). S3 and S6 have 1 Zn at 2.24 to 2.43 Å and 3 In at 2.59 to 2.67 Å. S4 has 3 Zn at 2.38 Å and 1 In at 2.51 Å. S5 has 3 Zn at 2.33 Å. The shortest Zn–Zn distance is 3.76 Å and In–In 3.86 Å.", "The strongest bonds, judged by their lengths, form layers, and the shortest contact between those is Zn–S at 3.30 Å.", "DFT ends in this structure both from the starting structure and from a learned potential's guess.", "Formation energy: −0.812 eV per atom, from hcp Zn (space group P6_3/mmc), fcc In (space group Fm-3m, not its usual form) and orthorhombic S₈ (space group Fddd).", "Magnetism: no moments survive from a start with parallel spins.", "Band gap (r²SCAN+D3): 0.35 eV, direct, at Γ. The valence bands are as high at A, to within 0.01 eV."]}, "run_times": {"this_calculation": ["r²SCAN+D3 single point, 6 runs (11 atoms): from 11 s (98 k-points, light settings) to 19 s (200 k-points) on 4 vCPUs (Intel Xeon), summing to 96 s.", "r²SCAN+D3 relaxation, 2 runs (11 atoms): 5 s (200 k-points, 2 steps) and 9 s (144 k-points, 9 steps) on 16 vCPUs (AMD EPYC).", "r²SCAN+D3 relaxation, 2 runs (11 atoms): 11 s (36 k-points, 3 steps) and 29 s (98 k-points, 7 steps) on 4 vCPUs (Intel Xeon).", "r²SCAN+D3 single point with band energies (11 atoms, 144 k-points, bands at 79 k-points): 16 s on 16 vCPUs (Intel Xeon).", "r²SCAN+D3 single point with band energies (11 atoms, 144 k-points, bands at 12 k-points): 13 s on 4 vCPUs (Intel Xeon).", "s-dftd3, D3 dispersion energies at several volumes (11 atoms): 1 s on 4 vCPUs (AMD EPYC).", "Together these used 18 vCPU-minutes."]}}